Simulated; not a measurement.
{"formula": "Tl2MnF6", "space_group": "Fm-3m", "property": "altermagnetism and spin splitting", "method": {"name": "r²SCAN+U (U = 1.7 eV on Mn)", "program": "dft", "known_error": "Its classing of a given order agreed with a second analysis for all 137 antiferromagnets in our tests, so it is as sure as the calculated order and structure."}, "notes": ["The values leave out spin–orbit coupling.", "The remaining notes are on the crystal's structure and ground state.", "In our tests on five chlorides and bromides, the gap in r²SCAN with a U was up to 1.5 eV too narrow. We have tested no fluoride, whose gap may be several eV too narrow.", "r²SCAN+U can choose the wrong magnetic order, or give one to a crystal that really has none."], "values": {"is_altermagnet": false, "largest_spin_moment_within_a_sphere_μB": 2.49}, "structure": {"cell": {"a": 8.488}, "sites": [["Tl", "8c", 0.25, 0.25, 0.25], ["Mn", "4a", 0, 0, 0], ["F", "24e", 0.2137, 0, 0]], "relaxed_in": "r²SCAN+U (U = 1.7 eV on Mn)", "starting_structure": "a calculated one, made by putting other elements into a structure from the Materials Project or the Crystallography Open Database and relaxing it with the learned potential PET-OMat"}, "ground_state": {"method": "r²SCAN+U", "program": "dft", "energy_above_hull_meV_per_atom": 6, "magnetic_order": "antiferromagnetic"}, "notes_on_the_results": {"notes": ["In the calculated order, spins are opposed in 2/3 of the Mn–Mn pairs at 6.00 Å and in none at 8.49 Å. The real crystal's pattern can be another.", "It isn't an altermagnet, since a translation takes one spin's atoms to the other's, which makes the two spins' bands the same at every k-point. None of the orders that were searched is one.", "The remaining notes are on the crystal's structure and ground state.", "The crystal lies 6 meV per atom above another structure of this formula, one from our own calculations in space group P-3m1."]}}